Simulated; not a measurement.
{"material": "amorphous Ta₅₁Zr₄₉ oxide", "family": "optical oxide films and glasses", "design": {"base": "Ta", "second": "Zr", "second_percent": 49, "third": null, "third_percent": 0, "fourth": null, "fourth_percent": 0}, "nominal_atomic_percent": {"O": 69.28, "Ta": 15.67, "Zr": 15.05}, "method": "The learned potential PET-MAD-S 1.6 cooled 6 melts of about 102 atoms (starting temperature 4000 to 4500 K) at 88 to 98 K/ps, with its pressure corrected to DFT's, to 45% of their starting temperature, and then to 300 K in a few ps. r²SCAN+rVV10 then relaxed each glass's atoms and volume at 0 K. Springs kept the hot anions from pairing. So fast a quench leaves more disorder than a real glass has, and the composition may really crystallise or unmix. VASP then calculated the cells in r²SCAN+rVV10 at one k-point, without spin. A cell counts as relaxed if no force is over 0.15 eV/Å. A learned potential proposes how the ions follow a strain or a field, and directions in which it slides are pinned. That can leave one cell's modulus a fifth too high. The moduli are Voigt's averages, an upper bound. Neighbours are counted within 1.32 times the cation's usual distance to its three nearest anions, and their means are over the cations. The mean bond length averages each kind of bond's median. The formation energy is from the elements' crystals and molecules, whose runs had their own cutoff and k-meshes, with no correction. The electrons' responses are plain r²SCAN's. The spectrum is of independent electrons on a finer mesh, with the empty bands raised by HSE06's shift. Tauc's line is fitted where α is 30,000 to 200,000 per cm, and no gap is given where it ends well below the cells' lowest transitions. The index is at 633 nm, from ε∞ in a finite field, with that spectrum's dispersion.", "check_against_measurements": {"summary": "Against measurements on dense films and bulk glasses of oxides and oxynitrides, this method's mean error, and its root-mean-square error in a change, were: density 1% low and 5% (45 cases); Young's modulus 18% low and 21% (29 cases); index 1% high and 3% (34 cases); dielectric constant κ 3% low and 37% (76 cases); Tauc gap 13% low and 23% (31 cases, and 1 with no value). Over amorphous materials of all sorts, they were 1% high and 2% for 50 bond lengths, and 1% high and 13% for 53 coordination numbers. No formation energy or thermal conductivity was compared.", "properties": {"density": {"bar": "met", "least_change_taken_as_resolved": "12%"}, "Young's modulus": {"bar": "missed, with an error in a change of 21% (23% among films), against a bar of 11% and 64% for predicting no change", "least_change_taken_as_resolved": "26%"}, "refractive index": {"bar": "missed, with an error in a change of 4.1% among films, against a bar of 3.5% and 19% for predicting no change", "least_change_taken_as_resolved": "7%"}, "dielectric constant κ": {"bar": "missed, with an error in a change of 37% (45% among films), against a bar of 15% and 90% for predicting no change", "least_change_taken_as_resolved": "57%"}, "Tauc gap": {"bar": "missed, with an error in a change of 23%, against a bar of 9% and 39% for predicting no change", "least_change_taken_as_resolved": "26%"}, "mean bond length": {"bar": "missed, with an error in a change of 2.7% among films, against a bar of 2% and 22% for predicting no change", "least_change_taken_as_resolved": "4%"}, "mean coordination number": {"bar": "missed, with an error in a change of 13% (15% among films), against a bar of 10% and 69% for predicting no change", "least_change_taken_as_resolved": "17%"}}}, "known_limit": "In the comparison with measurements, five of nine films with much La or Zr had a calculated κ of 1.6 to 1.8 times the measured one, though two of LaLuO₃ had a third too little. So a rise in κ that comes from adding either may not be real.", "density_g_per_cm3": {"mean": 6.881, "standard_error": 0.072, "cells": 6}, "youngs_modulus_gpa": {"mean": 114.93, "standard_error": 5.254, "cells": 6}, "refractive_index": {"mean": 2.153, "standard_error": 0.011, "cells": 4}, "static_dielectric_constant": {"mean": 20.087, "standard_error": 0.502, "cells": 4}, "tauc_gap_ev": {"mean": 4.799, "standard_error": 0.066, "cells": 4}, "mean_coordination": {"mean": 6.234, "standard_error": 0.051, "cells": 6}, "mean_bond_length_angstrom": {"mean": 2.058, "standard_error": 0.004, "cells": 6}, "formation_energy_ev_per_atom": {"mean": -3.325, "standard_error": 0.005, "cells": 6}, "reuss_lower_bound_on_youngs_modulus_gpa": 98.488, "neighbours": {"O": {"Ta": {"number": 1.333, "median_distance_angstrom": 1.975}, "Zr": {"number": 1.432, "median_distance_angstrom": 2.135}}, "Ta": {"O": {"number": 5.885, "median_distance_angstrom": 1.975}}, "Zr": {"O": {"number": 6.598, "median_distance_angstrom": 2.135}}}, "spectrum": {"note": "Near and below the gap it includes the defect states that so fast a quench leaves.", "photon_energy_ev": [3.8, 4.3, 4.8, 5.3, 5.8, 6.3, 6.8, 7.3, 7.8], "epsilon_2": [0.0, 0.0, 0.035, 0.546, 2.058, 4.063, 5.441, 5.962, 5.716]}, "notes_on_the_results": {"remarks": ["HSE06's highest filled and lowest empty levels at Γ, which may be a defect's, lie 4.88, 4.71, 4.65, 4.62 eV apart in the cells. It puts the six levels on each side of the gap 1.08 eV further apart, on average, than r²SCAN does.", "Tauc's line is fitted to the cells' mean r²SCAN spectrum of independent electrons, raised by that much, where α is 30,000 to 200,000 cm⁻¹. α first reaches 10,000 cm⁻¹ at 4.95 eV and 100,000 cm⁻¹ at 5.50 eV.", "The cells' own indices are 2.122, 2.152, 2.162, 2.175, and those cells' mean density is 6.814 g/cm³."]}, "run_times": ["melt and quench on the learned potential PET-MAD-S 1.6 (with VASP's single points, to correct its pressure), 6 runs (101 to 104 atoms): 6,889 to 23,918 s each on 4 vCPUs (AMD EPYC).", "r²SCAN+rVV10 relaxation in VASP, 6 runs (101 to 104 atoms): 391 to 1,819 s each on 16 vCPUs (AMD EPYC, Intel Xeon).", "r²SCAN response to a field in VASP, 4 runs (101 to 104 atoms): 2,574 to 5,003 s each on 16 vCPUs (AMD EPYC).", "r²SCAN+rVV10 force constants in VASP, 4 runs (101 to 104 atoms): 647 to 906 s each on 16 vCPUs (AMD EPYC).", "r²SCAN+rVV10 elastic constants in VASP, 6 runs (101 to 104 atoms): 787 to 1,692 s each on 16 vCPUs (AMD EPYC, Intel Xeon).", "HSE06 levels in VASP, 4 runs (101 to 104 atoms): 177 to 299 s each on 16 vCPUs (AMD EPYC, Intel Xeon).", "r²SCAN optical spectrum in VASP, 4 runs (101 to 104 atoms): 680 to 1,170 s each on 16 vCPUs (AMD EPYC)."]}